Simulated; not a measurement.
{"series": "Guests making the same hops into vacancies of amorphous Ta₅₀C₂₅N₂₅, in which only the guest changes", "guest": "Mo", "host": "amorphous Ta₅₀C₂₅N₂₅", "what": "One Mo atom on a site of Ta, hopping into a vacancy of that site's element beside it. A real glass needn't diffuse by vacancies, which can close up, above all when it's warm.", "method": "Plane-wave PAW DFT in our DFT code, in neutral cells at the host's own lattice, with a Gaussian smearing of 0.1 eV and no vibrational terms. r²SCAN relaxed the atoms to about 0.025 eV/Å, and ran climbing-image elastic bands to 0.06, at the one k-point (¼, ¼, ¼) and without the program's default test that a top has only one unstable direction. Its energies are single points with a search for lower electronic states, on a shifted 2×2×2 mesh, with a smooth cutoff centred on 510 eV, and are extrapolated to no smearing. PBEsol and RPBE have the same structures, scaled to the host's volume in that functional, with no relaxation or search of their own, so a very low barrier can come out negative. They start from r²SCAN's state, or for a foreign guest from V to Ni afresh, with a moment on it.", "search": "The learned potential PET-MAD-S 1.6 tried 24 random vacancies, each with up to three of its nearest like atoms. 22 stayed open at both ends of a hop with a barrier, and each took its easiest such hop. r²SCAN ran 12 of them for the host's own atom, and these are among those that it confirmed. So they aren't a fair sample of all its sites, and probably favour that atom over a guest. A guest starts from that atom's band. The potential also relaxed three bowed paths for it, and r²SCAN ran the lowest that went another way, if that was about as low. Other neighbours' hops, and the vacancy's way back round the guest, weren't tried.", "definitions": "The substitution energy is that of exchanging a host atom for the guest, with both elements as reservoirs. It and the binding count from any lower state to which the host relaxed once its atom was put back (host_settled_by_eV). A vacancy's formation energy is against its own element too. The binding is positive where the guest makes the vacancy cheaper to form. The barrier is the path's top over its start. The activation over the host's own atom is the guest's barrier, less that atom's on the same hop and less the binding. An element's reference is its crystal, relaxed in each functional: body-centred cubic Mo; body-centred cubic Ta. A rate is (kT/h) exp(−barrier/kT), with that prefactor assumed, for a guest that is already at the start. It ignores the hop back, and so is no rate of diffusion. Neighbours lie within 0.45 Å of the sum of the two covalent radii. Charges and volumes are Bader's, and are null where the program warned of unstable basins at or beside the guest, and for Be, whose charges proved erratic. Moments are Hirshfeld's, and in a host that is otherwise no magnet a small one on the cell alone may be an artefact. atoms_near lists those within 3.6 Å of the guest, by their x, y and z from it in Å. band is at the one k-point, and gives each image's distance of the guest from its start in Å, and its energy in eV. Of the other bands, an unfinished one was usually stopped as too high, so its top is no saddle, and one to no well ends under 0.05 eV below its top. band's_warnings are the program's own codes. estimated_change_at_a_relaxed_volume_eV comes from the pressures and the bulk modulus, and isn't included in any value.", "lab_check": "This sort of host hasn't been checked. In metallic glasses, changes between guests in the main method's mean activation over the host's own atom missed those in measured activation energies of diffusion by 105% of their size.", "known_errors": "Sites differ, and one guest's barriers in one host scatter by a median 60% of their mean. A missed path leaves a barrier too high. Twice as many bowed paths from another seed moved 48 barriers by a mean of 0.000 eV (0.0% of their mean size). Going from the one k-point to the mesh moved 1309 barriers of voids and vacancies by a mean of 0.05 eV (5% of their mean size), and a 3×3×3 mesh then moved 16 voids' barriers by a mean of 0.02 eV (1% of their mean size). VASP's r²SCAN, on the same structures, differed from 23 barriers by a mean of 0.005 eV (0.5% of their mean size). The test of a top's order left 13 voids' barriers unchanged, 12 of them in metallic glasses. Three more, in trial cells of nitrides, gave no comparison, as the repeat found a lower start. No larger cell was tried.", "the_host": {"cells": "3 periodic cells with no surface, chosen from four or five for a low energy and no strong Bragg peak, though so small a cell can be partly ordered or demixed. Learned potentials quenched them from the melt (NEP89, under 1 GPa, at about 800 K/ps; PET-MAD-S 1.6 at about 400 K/ps), with springs to keep hot anions from pairing. The learned PET-MAD-S 1.6 annealed each briefly and kept whichever of 370 or more local disturbances, swaps of unlike atoms among them, lowered it, and r²SCAN relaxed it to about zero stress. Such a glass can still settle further, and a deposited film can be more porous, less pure or crystalline.", "atoms_in_a_cell": {"C": 28, "N": 28, "Ta": 56}, "in_r²SCAN_without_spin": {"density_g_cm3": 13.26, "one_cell's_rough_bulk_modulus_GPa": 240, "states_at_the_Fermi_level_per_eV_and_atom": 0.29, "mean_Bader_charges_e": {"C": -1.75, "N": -1.7, "Ta": 1.73}}}, "over_the_hops": {"on_Ta_sites": {"substitution_energy_eV": {"count": 4, "mean": {"PBEsol": 0.9, "RPBE": 0.89}, "r²SCAN's_range": [0.23, 1.73], "r²SCAN's_standard_error": 0.33, "methods'_agreement_beyond_0.05_eV": {"on_each_member's_sign": {"agree": 4, "disagree": 0}, "on_each_pair's_order": {"agree": 6, "disagree": 0}}}, "binding_to_the_vacancy_eV": {"count": 4, "mean": {"r²SCAN": -0.19, "PBEsol": -0.19, "RPBE": -0.15}, "r²SCAN's_range": [-0.34, -0.06], "r²SCAN's_standard_error": 0.06, "methods'_agreement_beyond_0.05_eV": {"on_each_member's_sign": {"agree": 3, "disagree": 0, "too_close_to_tell": 1}, "on_each_pair's_order": {"agree": 3, "disagree": 0, "too_close_to_tell": 3}}}, "barrier_eV": {"count": 4, "mean": {"r²SCAN": 1.17, "PBEsol": 1.31, "RPBE": 1.15}, "r²SCAN's_range": [0.73, 1.74], "r²SCAN's_standard_error": 0.21, "methods'_agreement_beyond_0.05_eV": {"on_each_member's_sign": {"agree": 4, "disagree": 0}, "on_each_pair's_order": {"agree": 5, "disagree": 0, "too_close_to_tell": 1}}}, "activation_over_the_host's_own_atom_eV": {"count": 4, "mean": {"r²SCAN": 0.01, "PBEsol": 0.17, "RPBE": 0.05}, "r²SCAN's_range": [-0.58, 0.41], "r²SCAN's_standard_error": 0.22, "methods'_agreement_beyond_0.05_eV": {"on_each_member's_sign": {"agree": 3, "disagree": 0, "too_close_to_tell": 1}, "on_each_pair's_order": {"agree": 6, "disagree": 0}}}}}, "hops": [{"hop": 1, "cell": 1, "between_sites_of": "Ta", "barrier_eV": {"r²SCAN": 1.74, "PBEsol": 2.0, "RPBE": 1.78}, "end_over_start_eV": {"r²SCAN": 0.01, "PBEsol": -0.14, "RPBE": 0.12}, "substitution_energy_eV": {"r²SCAN": 0.23, "PBEsol": 0.19, "RPBE": 0.17}, "binding_to_the_vacancy_eV": {"r²SCAN": -0.21, "PBEsol": -0.2, "RPBE": -0.19}, "activation_over_the_host's_own_atom_eV": {"r²SCAN": 0.41, "PBEsol": 0.63, "RPBE": 0.43}, "barrier_of_the_host's_own_atom_eV": {"r²SCAN": 1.54, "PBEsol": 1.58, "RPBE": 1.54}, "vacancy's_formation_energy_with_no_guest_eV": {"r²SCAN": 2.7, "PBEsol": 3.16, "RPBE": 2.43}, "log10_of_the_hop's_rate_per_s": {"100 °C": {"r²SCAN": -10.6, "PBEsol": -14.2, "RPBE": -11.2, "spread": 3.6}, "400 °C": {"r²SCAN": 0.1, "PBEsol": -1.9, "RPBE": -0.2, "spread": 2.0}}, "in_r²SCAN": {"with_no_vacancy": {"distance_from_the_site_Å": 0.0, "neighbours": {"C": {"count": 3, "shortest_Å": 2.06, "mean_Å": 2.15}, "Ta": {"count": 11, "shortest_Å": 2.77, "mean_Å": 3.07}}, "charge_e": 0.39, "volume_Å³": 16.1, "moment_μB": 0.0}, "at_the_start": {"neighbours": {"C": {"count": 3, "shortest_Å": 2.04, "mean_Å": 2.13}, "Ta": {"count": 10, "shortest_Å": 2.73, "mean_Å": 3.11}}, "charge_e": 0.59, "volume_Å³": 16.7, "moment_μB": 0.0, "atoms_near": "C 0.33 -1.12 -1.68; C 0.86 1.84 0.54; C -1.92 -1.07 0.51; Ta -2.55 0.78 -0.58; Ta -1.63 0.06 2.39; Ta 0.82 -2.74 -0.50; Ta -0.05 0.56 -2.90; Ta 1.61 0.86 2.41; Ta -0.05 2.85 -1.17; Ta -1.83 -2.11 -1.55; Ta -0.77 2.74 1.63; N -1.74 1.96 -2.14; Ta 1.66 -2.10 2.23; C -2.71 1.68 1.43; Ta -1.39 -2.82 1.73"}, "at_the_top": {"neighbours": {"C": {"count": 2, "shortest_Å": 2.0, "mean_Å": 2.03}, "Ta": {"count": 9, "shortest_Å": 2.76, "mean_Å": 3.27}}, "charge_e": 0.47, "volume_Å³": 20.3, "moment_μB": 0.8, "cell's_moment_μB": 0.8, "moment's_size_in_each_method_μB": {"r²SCAN": 0.8, "PBEsol": 0.0, "RPBE": 0.5}, "atoms_near": "C -0.69 -1.04 -1.55; C -0.06 2.01 0.43; Ta 0.00 -2.72 -0.44; Ta 0.78 0.86 2.52; Ta -0.78 0.58 -2.99; Ta 0.82 -2.06 2.23; C -2.90 -1.18 0.58; Ta -2.36 0.02 2.30; C 0.55 2.01 -2.69; N -2.38 1.65 -1.90; Ta -3.40 0.63 -0.50; N 1.82 -2.95 0.45; Ta -1.52 2.78 1.60; N 2.96 -0.30 -1.93; Ta -0.91 3.15 -1.45"}, "moving_most_across_the_top": "the guest", "at_the_end": {"neighbours": {"C": {"count": 2, "shortest_Å": 2.02, "mean_Å": 2.08}, "N": {"count": 2, "shortest_Å": 2.16, "mean_Å": 2.17}, "Ta": {"count": 8, "shortest_Å": 2.91}}, "charge_e": 1.27, "volume_Å³": 15.2, "moment_μB": 0.0}, "jump_Å": 2.53, "neighbours_left_behind": 9, "other_atoms_that_moved_over_1_Å": [], "band": [[0.0, 0.0], [0.1, 0.19], [0.3, 0.58], [0.8, 1.78], [1.6, 0.89], [2.0, -0.12], [2.1, 0.0], [2.5, -0.01]], "band's_warnings": ["neb_end_point"], "moved_with_spin": false, "rise_in_the_cell's_pressure_from_start_to_top_GPa": 0.86, "estimated_change_at_a_relaxed_volume_eV": {"barrier": 0.01}}}, {"hop": 2, "cell": 2, "between_sites_of": "Ta", "doubts": ["Some of these results are doubtful; see the notes after them."], "barrier_eV": {"r²SCAN": 0.73, "PBEsol": 0.88, "RPBE": 0.68}, "end_over_start_eV": {"r²SCAN": -0.52, "PBEsol": -0.6, "RPBE": -0.49}, "substitution_energy_eV": {"r²SCAN": 1.3, "PBEsol": 1.22, "RPBE": 1.2}, "binding_to_the_vacancy_eV": {"r²SCAN": -0.34, "PBEsol": -0.38, "RPBE": -0.22}, "activation_over_the_host's_own_atom_eV": {"r²SCAN": -0.04, "PBEsol": 0.13, "RPBE": 0.0}, "barrier_of_the_host's_own_atom_eV": {"r²SCAN": 1.11, "PBEsol": 1.12, "RPBE": 0.91}, "vacancy's_formation_energy_with_no_guest_eV": {"r²SCAN": 2.4, "PBEsol": 2.93, "RPBE": 2.15}, "log10_of_the_hop's_rate_per_s": {"100 °C": {"r²SCAN": 3.0, "PBEsol": 1.1, "RPBE": 3.7, "spread": 2.6}, "400 °C": {"r²SCAN": 7.7, "PBEsol": 6.6, "RPBE": 8.1, "spread": 1.5}}, "in_r²SCAN": {"with_no_vacancy": {"distance_from_the_site_Å": 0.1, "neighbours": {"C": {"count": 4, "shortest_Å": 2.26, "mean_Å": 2.35}, "N": {"count": 2, "shortest_Å": 2.16, "mean_Å": 2.22}, "Ta": {"count": 10, "shortest_Å": 2.67, "mean_Å": 3.18}}, "charge_e": 1.11, "volume_Å³": 13.2, "moment_μB": 0.0}, "at_the_start": {"neighbours": {"C": {"count": 4, "shortest_Å": 2.09, "mean_Å": 2.29}, "N": {"count": 1, "shortest_Å": 2.21, "mean_Å": 2.21}, "Ta": {"count": 7, "shortest_Å": 2.82, "mean_Å": 3.15}}, "charge_e": 1.26, "volume_Å³": 14.6, "moment_μB": 0.0, "atoms_near": "C 0.34 1.52 -1.39; C 1.10 -1.14 -1.44; N -1.98 -0.74 -0.64; C 0.49 1.37 1.68; C 0.39 -2.55 0.84; Ta -0.76 -2.55 -0.94; N -1.90 -0.83 1.91; Ta -0.18 -0.14 -2.90; Ta -0.04 3.03 0.28; Ta -2.58 1.32 -0.94; Ta -1.71 1.18 2.31; C 1.28 2.65 -1.48; Ta 1.56 0.35 3.16; Ta 2.21 -2.77 -0.62"}, "at_the_top": {"neighbours": {"C": {"count": 4, "shortest_Å": 2.08, "mean_Å": 2.3}, "Ta": {"count": 7, "shortest_Å": 2.87, "mean_Å": 3.17}}, "charge_e": 1.22, "volume_Å³": 16.1, "moment_μB": 1.1, "cell's_moment_μB": 0.8, "moment's_size_in_each_method_μB": {"r²SCAN": 1.1, "PBEsol": 0.0, "RPBE": 0.7}, "atoms_near": "C 0.30 -0.84 -1.88; C -0.51 -2.07 0.51; C -0.29 1.79 1.33; C -0.49 1.95 -1.78; C 2.42 -1.27 0.46; Ta -1.62 -2.00 -1.28; Ta 0.96 -1.96 1.96; Ta 1.38 -2.46 -1.01; Ta 0.71 0.72 2.86; N -2.97 -0.23 -1.12; N -2.81 -0.40 1.53; Ta -0.99 0.31 -3.19; Ta -0.89 3.34 -0.07; Ta -2.53 1.56 1.93"}, "moving_most_across_the_top": "the guest", "at_the_end": {"neighbours": {"C": {"count": 5, "shortest_Å": 2.01, "mean_Å": 2.32}, "Ta": {"count": 8, "shortest_Å": 3.04, "mean_Å": 3.31}}, "charge_e": 1.33, "volume_Å³": 15.7, "moment_μB": 0.0}, "jump_Å": 2.1, "neighbours_left_behind": 5, "other_atoms_that_moved_over_1_Å": [], "band": [[0.0, 0.0], [0.4, 0.34], [1.0, 0.75], [1.6, 0.56], [2.0, -0.01], [2.1, -0.44], [2.1, -0.62]], "moved_with_spin": false, "rise_in_the_cell's_pressure_from_start_to_top_GPa": 0.4, "estimated_change_at_a_relaxed_volume_eV": {"barrier": 0.0}}, "notes_on_the_results": {"doubts": ["The guest's searched moment is over 1 μB from its moment under the settings in which the atoms were moved."]}}, {"hop": 3, "cell": 2, "between_sites_of": "Ta", "barrier_eV": {"r²SCAN": 1.09, "PBEsol": 1.17, "RPBE": 1.11}, "end_over_start_eV": {"r²SCAN": 0.23, "PBEsol": 0.1, "RPBE": 0.24}, "substitution_energy_eV": {"r²SCAN": 0.7, "PBEsol": 0.6, "RPBE": 0.59}, "binding_to_the_vacancy_eV": {"r²SCAN": -0.17, "PBEsol": -0.1, "RPBE": -0.16}, "activation_over_the_host's_own_atom_eV": {"r²SCAN": 0.26, "PBEsol": 0.45, "RPBE": 0.33}, "barrier_of_the_host's_own_atom_eV": {"PBEsol": 0.83, "RPBE": 0.94}, "vacancy's_formation_energy_with_no_guest_eV": {"r²SCAN": 2.45, "PBEsol": 3.0, "RPBE": 2.22}, "log10_of_the_hop's_rate_per_s": {"100 °C": {"r²SCAN": -1.8, "PBEsol": -2.9, "RPBE": -2.1, "spread": 1.1}, "400 °C": {"r²SCAN": 5.0, "PBEsol": 4.4, "RPBE": 4.8, "spread": 0.6}}, "in_r²SCAN": {"with_no_vacancy": {"distance_from_the_site_Å": 0.1, "neighbours": {"C": {"count": 3, "shortest_Å": 2.01, "mean_Å": 2.19}, "N": {"count": 1, "shortest_Å": 2.12, "mean_Å": 2.12}, "Ta": {"count": 11, "shortest_Å": 2.7, "mean_Å": 3.12}}, "charge_e": 0.77, "volume_Å³": 15.1, "moment_μB": 0.0}, "at_the_start": {"neighbours": {"C": {"count": 3, "shortest_Å": 2.03, "mean_Å": 2.14}, "N": {"count": 1, "shortest_Å": 2.1, "mean_Å": 2.1}, "Ta": {"count": 10, "shortest_Å": 2.88, "mean_Å": 3.19}}, "charge_e": 1.03, "volume_Å³": 15.7, "moment_μB": 0.0, "atoms_near": "C -1.33 -0.31 -1.51; C -1.38 0.49 1.44; N 1.24 0.58 1.59; C 1.63 0.58 -1.56; Ta -2.83 -0.53 0.04; Ta 2.55 1.60 0.13; Ta -0.13 -0.55 3.01; Ta 0.52 -0.66 -2.95; Ta 2.70 -1.27 -0.85; C 1.12 -2.52 -1.69; Ta -1.10 -2.59 -1.63; Ta 2.43 -1.04 1.91; Ta 0.72 -3.20 0.42; C -2.79 0.72 1.92; Ta 0.78 2.45 -2.35; Ta -1.98 2.12 -1.95; N 0.95 -2.38 2.43"}, "at_the_top": {"neighbours": {"C": {"count": 3, "shortest_Å": 2.09, "mean_Å": 2.26}, "N": {"count": 1, "shortest_Å": 2.19, "mean_Å": 2.19}, "Ta": {"count": 11, "shortest_Å": 2.91, "mean_Å": 3.29}}, "charge_e": 1.08, "volume_Å³": 15.0, "moment_μB": 0.6, "cell's_moment_μB": 0.6, "moment's_size_in_each_method_μB": {"r²SCAN": 0.6, "PBEsol": 0.0, "RPBE": 0.3}}, "moving_most_across_the_top": "the guest", "at_the_end": {"neighbours": {"C": {"count": 3, "shortest_Å": 2.13, "mean_Å": 2.18}, "N": {"count": 2, "shortest_Å": 2.18, "mean_Å": 2.22}, "Ta": {"count": 10, "shortest_Å": 2.75, "mean_Å": 3.2}}, "charge_e": 1.19, "volume_Å³": 13.9, "moment_μB": 0.0}, "jump_Å": 2.52, "neighbours_left_behind": 8, "other_atoms_that_moved_over_1_Å": [], "band": [[0.0, 0.0], [0.6, 0.34], [1.1, 0.6], [1.5, 0.88], [2.0, 1.14], [2.3, 0.67], [2.5, 0.34]], "moved_with_spin": false, "rise_in_the_cell's_pressure_from_start_to_top_GPa": -0.02, "estimated_change_at_a_relaxed_volume_eV": {"barrier": 0.0}}}, {"hop": 4, "cell": 3, "between_sites_of": "Ta", "barrier_eV": {"r²SCAN": 1.12, "PBEsol": 1.21, "RPBE": 1.04}, "end_over_start_eV": {"r²SCAN": -1.22, "PBEsol": -1.27, "RPBE": -1.21}, "substitution_energy_eV": {"r²SCAN": 1.73, "PBEsol": 1.58, "RPBE": 1.59}, "binding_to_the_vacancy_eV": {"r²SCAN": -0.06, "PBEsol": -0.06, "RPBE": -0.02}, "activation_over_the_host's_own_atom_eV": {"r²SCAN": -0.58, "PBEsol": -0.52, "RPBE": -0.55}, "barrier_of_the_host's_own_atom_eV": {"r²SCAN": 1.76, "PBEsol": 1.78, "RPBE": 1.61}, "vacancy's_formation_energy_with_no_guest_eV": {"PBEsol": 3.62, "RPBE": 2.88}, "log10_of_the_hop's_rate_per_s": {"100 °C": {"r²SCAN": -2.2, "PBEsol": -3.4, "RPBE": -1.1, "spread": 2.3}, "400 °C": {"r²SCAN": 4.8, "PBEsol": 4.1, "RPBE": 5.4, "spread": 1.3}}, "in_r²SCAN": {"with_no_vacancy": {"distance_from_the_site_Å": 0.0, "neighbours": {"C": {"count": 1, "shortest_Å": 2.38, "mean_Å": 2.38}, "N": {"count": 5, "shortest_Å": 2.1, "mean_Å": 2.16}, "Ta": {"count": 7, "shortest_Å": 2.85, "mean_Å": 3.0}}, "charge_e": 1.42, "volume_Å³": 12.8, "moment_μB": 0.0}, "at_the_start": {"neighbours": {"C": {"count": 1, "shortest_Å": 1.99, "mean_Å": 1.99}, "N": {"count": 4, "shortest_Å": 1.94, "mean_Å": 2.17}, "Ta": {"count": 7, "shortest_Å": 2.71, "mean_Å": 3.27}}, "charge_e": 1.69, "volume_Å³": 12.8, "moment_μB": 0.0, "atoms_near": "N 1.60 -0.56 0.94; C -1.11 0.99 1.32; N -1.05 -1.67 0.27; N -0.31 1.37 -1.60; N 1.26 -1.57 -1.70; Ta -0.40 2.68 0.15; Ta 3.03 -0.43 -0.56; Ta -0.52 -2.75 -1.49; N -2.06 -1.24 -2.14; Ta -3.03 -1.40 -0.13; Ta 1.64 2.12 -2.15; Ta 1.73 -2.54 1.77; Ta -1.02 0.38 -3.43"}, "at_the_top": {"neighbours": {"C": {"count": 1, "shortest_Å": 1.97, "mean_Å": 1.97}, "N": {"count": 2, "shortest_Å": 1.96, "mean_Å": 1.98}, "Ta": {"count": 9, "shortest_Å": 2.64, "mean_Å": 3.36}}, "charge_e": 1.27, "volume_Å³": 16.2, "moment_μB": 0.8, "cell's_moment_μB": 0.8, "moment's_size_in_each_method_μB": {"r²SCAN": 0.8, "PBEsol": 0.0, "RPBE": 0.4}, "atoms_near": "N 1.78 -0.81 0.13; C -1.65 0.92 0.53; N -0.98 -1.65 -0.57; Ta -0.54 2.45 -0.80; N -0.57 1.46 -2.60; Ta 2.82 0.08 1.60; C 1.40 -1.40 2.62; Ta 1.69 -2.70 0.95; Ta -2.95 -1.22 -0.94; N 1.28 -1.72 -2.60; Ta 2.96 -0.58 -1.52; Ta -1.53 2.19 2.23; Ta -1.36 -3.20 0.74"}, "moving_most_across_the_top": "the guest", "at_the_end": {"neighbours": {"C": {"count": 2, "shortest_Å": 2.07, "mean_Å": 2.19}, "N": {"count": 3, "shortest_Å": 2.01, "mean_Å": 2.16}, "Ta": {"count": 10, "shortest_Å": 2.9, "mean_Å": 3.21}}, "charge_e": 1.25, "volume_Å³": 13.8, "moment_μB": 0.0}, "jump_Å": 2.07, "neighbours_left_behind": 6, "other_atoms_that_moved_over_1_Å": [], "band": [[0.0, 0.0], [0.3, 0.28], [0.9], [1.5, 0.33], [1.9, -0.89], [2.1, -1.29], [2.1, -1.3]], "moved_with_spin": false, "rise_in_the_cell's_pressure_from_start_to_top_GPa": 0.56, "estimated_change_at_a_relaxed_volume_eV": {"barrier": 0.01}}}], "run_times": ["r²SCAN relaxations and elastic bands in our DFT code, for a hop into a vacancy, 8 runs (111 atoms): 32 to 55 s each on one H200.", "searches for lower electronic states, and single points in r²SCAN, PBEsol and RPBE, in our DFT code, 14 runs (111 to 112 atoms): 37 to 157 s each on one H200.", "a search for paths on the learned potential PET-MAD-S 1.6, 4 runs (111 atoms): 594 to 716 s each on 4 vCPUs (AMD EPYC).", "r²SCAN relaxations in our DFT code, of a guest on the host's site, 4 runs (112 atoms): 191 to 272 s each on 8 vCPUs (AMD EPYC).", "r²SCAN relaxation of an element's crystal in our DFT code, 2 runs (1 atoms): 9 to 11 s each on 8 vCPUs (AMD EPYC).", "PBEsol relaxation of an element's crystal in our DFT code, 2 runs (1 atoms): 7 to 8 s each on 8 vCPUs (AMD EPYC).", "RPBE relaxation of an element's crystal in our DFT code, 2 runs (1 atoms): 6 to 9 s each on 8 vCPUs (AMD EPYC).", "searches for lower electronic states, and single points in r²SCAN, PBEsol and RPBE, in our DFT code (112 atoms): 44 s on one H100."]}